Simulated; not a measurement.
{"material": "amorphous Ta₆₃Zr₃₇", "nominal_atomic_percent": {"Ta": 63.0, "Zr": 37.0}, "how_its_cells_were_made": "The learned potential PET-MAD-S 1.6 cooled 6 melts of about 100 atoms (starting temperature 2500 to 2800 K) at 20 to 180 K/ps, with its pressure corrected to DFT's, to 45% of their starting temperature, and then to 300 K in a few ps. VASP, in r²SCAN at one k-point, without spin, then relaxed each glass's atoms and volume at 0 K. So fast a quench leaves more disorder than a real glass has, and the composition may really crystallise or unmix.", "cell": "Number 1 of 5. One cell's values scatter about the glass's.", "atoms_in_the_cell": {"Ta": 62, "Zr": 36}, "structure": {"method": "A learned potential's quench, relaxed in r²SCAN by VASP.", "cubic_cell_side_angstrom": 12.571, "positions_angstrom": {"Ta": [[5.58, 7.94, 8.12], [6.7, 3.13, 3.22], [7.55, 0.2, 3.25], [1.31, 3.43, 0.15], [1.34, 11.22, 0.15], [0.09, 8.14, 6.33], [2.71, 5.63, 11.95], [8.95, 7.9, 3.47], [10.63, 8.27, 1.23], [12.32, 9.04, 11.8], [10.35, 0.02, 3.31], [11.27, 9.78, 3.68], [7.66, 12.14, 11.12], [3.55, 7.94, 2.76], [1.82, 9.56, 4.79], [1.23, 2.04, 7.72], [1.61, 11.61, 6.9], [6.1, 11.81, 0.95], [12.41, 1.91, 10.39], [9.14, 0.35, 0.61], [1.97, 2.26, 2.71], [5.68, 6.03, 3.42], [1.21, 5.22, 7.56], [11.53, 5.23, 5.58], [9.62, 1.14, 9.51], [4.58, 8.55, 5.35], [6.64, 4.33, 5.66], [0.17, 6.32, 0.4], [4.53, 5.96, 6.32], [10.11, 5.56, 1.37], [9.07, 5.25, 6.74], [7.59, 2.36, 10.67], [4.11, 8.3, 10.43], [4.44, 3.7, 1.4], [7.11, 7.26, 5.72], [4.09, 3.62, 4.19], [9.27, 2.61, 2.11], [11.32, 10.98, 1.15], [8.78, 5.22, 3.77], [5.54, 2.96, 8.64], [2.86, 2.95, 9.98], [5.88, 9.27, 0.19], [3.84, 0.82, 7.88], [8.82, 10.48, 4.74], [7.87, 7.55, 1.05], [5.11, 1.08, 10.62], [11.61, 10.87, 6.07], [5.05, 6.63, 0.71], [4.73, 1.01, 2.89], [1.29, 3.69, 5.11], [2.77, 1.22, 5.25], [2.54, 8.44, 12.55], [11.36, 6.31, 8.27], [6.56, 9.93, 9.87], [8.14, 2.74, 7.66], [6.66, 5.4, 8.26], [0.89, 9.03, 2.03], [3.49, 3.48, 6.96], [6.58, 1.86, 0.69], [11.85, 12.54, 8.23], [8.62, 10.4, 1.9], [1.08, 7.22, 10.07]], "Zr": [[11.93, 3.75, 2.78], [3.67, 5.66, 9.19], [9.08, 9.6, 11.57], [2.12, 6.47, 4.96], [6.9, 7.02, 10.91], [9.25, 2.7, 4.92], [12.01, 6.93, 3.46], [5.94, 1.49, 5.68], [1.07, 11.9, 3.25], [2.59, 8.1, 7.58], [3.26, 1.1, 0.29], [9.34, 0.31, 6.34], [1.93, 0.21, 10.02], [0.14, 4.56, 10.24], [9.1, 4.66, 9.76], [4.42, 11.43, 5.06], [10.42, 6.79, 11.2], [10.45, 3.17, 12.11], [5.31, 4.12, 11.29], [4.09, 11.07, 11.35], [6.84, 10.14, 6.66], [11.12, 3.18, 7.65], [12.18, 1.13, 1.05], [1.54, 10.06, 9.74], [6.81, 0.13, 8.39], [9.24, 10.81, 8.48], [4.18, 10.61, 8.2], [3.6, 10.68, 2.03], [2.25, 5.36, 2.29], [6.28, 9.32, 3.21], [7.46, 4.66, 0.69], [11.52, 9.23, 8.87], [10.04, 8.06, 6.06], [8.56, 7.73, 8.62], [11.32, 11.81, 10.99], [12.29, 1.21, 5.23]]}}, "density": {"method": "The volume that VASP's r²SCAN gave after the learned potential's quench.", "known_error": "Against 31 measured amorphous metals it was 3% high on average, and its root-mean-square error in a change was 9%.", "g_per_cm3": 12.1}, "resistivity": {"method": "Calculated by the Kubo–Greenwood formula, in r²SCAN without spin, by our plane-wave PAW DFT code, at 500 eV on a shifted 3×3×3 mesh. The formula's delta function is broadened to a half-width of 0.1 eV at 1/e of its height. The conductivity is averaged over the axes. The structure is VASP's relaxed one, with no thermal motion, so the temperature enters only by the Fermi function. Spin–orbit coupling, localisation beyond the cell, and a real sample's impurities, voids and surfaces are left out.", "known_error": "It narrowly missed our bar on 93 measured amorphous metals with under 40% of Mn, Fe and Co. It was about 10% low on average, and the root-mean-square error of the logarithm was 26% (32% among films), against 53% for one constant. By a split made afterwards, the 71 that are based on transition metals give 21% against 28%, with 83% of clearly different pairs in the right order, where our bar is 85%. All ten that measure over 300 µΩ cm came out at 0.4 to 0.7 of that. Only one of the 93 held nitrogen, and none was a boride or phosphide of an early transition metal.", "cautions": ["Some of these results are doubtful; see the notes after them."], "at_300_k_microohm_cm": 149.0, "at_other_broadenings_microohm_cm": {"0.05 eV": 152.0, "0.2 eV": 141.0, "0.4 eV": 133.0}, "notes_on_the_results": {"cautions": ["In this cell, Bragg reflections are stronger than in most of our glasses, and such partial order can lower the resistivity.", "In this cell, the program found no broadening at which the conductivity is level at 300 K.", "Among the checked alloys that were calculated at 100 to 200 µΩ cm, one constant did as well as this method (22%), so a small difference from another such alloy may not be real."]}}, "density_of_states": {"method": "Our sums over the same levels, in r²SCAN without spin, by our plane-wave PAW DFT code, each broadened by exp(−x²/s²) with s = 0.15 eV, and counting both spins.", "known_error": "It wasn't checked against measurements. A measured Sommerfeld coefficient is larger than the bare one, by the electrons' coupling to vibrations and spins.", "at_the_fermi_level_per_ev_and_atom": 0.97}, "run_times": ["r²SCAN ground state and Kubo–Greenwood sums in our DFT code (98 atoms): 487 s on 16 vCPUs (AMD EPYC)."]}